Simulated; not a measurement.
{"formula": "BaCu6Ge2S8", "space_group": "Pbcm", "property": "point defect", "of": {"defect": "F on S's site", "site": ["S", "4d", 0.4219, 0.7716, 0.25]}, "method": {"name": "r²SCAN supercell at one k-point, searched from several starting structures in PBEsol, corrected for its size, and set against HSE06's band edges", "program": "VASP 6.6.1, with our DFT code for the band edges and the permittivity, and pydefect 0.10.1 for the correction"}, "notes": ["F₂ is taken as no richer than at 1000 K and 1 bar, and all else is at 0 K.", "Only the nearest neighbours are listed, so longer bonds may be left out.", "The remaining notes are on the crystal's structure and ground state.", "r²SCAN puts Cu's and Ag's filled d levels too high, so such a compound's gap is typically 0.6 to 1.1 eV too narrow, and can close."], "caution": "Some of these results are doubtful; see the notes after them.", "structure": {"cell": {"a": 6.109, "b": 11.979, "c": 17.485}, "sites": [["Ba", "4d", 0.0693, 0.2281, 0.25], ["Cu", "8e", 0.0517, 0.0042, 0.6285], ["Cu", "8e", 0.4424, 0.5926, 0.5469], ["Cu", "8e", 0.4924, 0.2059, 0.1247], ["Ge", "4c", 0.0082, 0.25, 0], ["Ge", "4d", 0.4566, 0.9573, 0.25], ["S", "4d", 0.1903, 0.4962, 0.25], ["S", "4d", 0.4219, 0.7716, 0.25], ["S", "8e", 0.2251, 0.63, 0.0556], ["S", "8e", 0.2285, 0.1656, 0.584], ["S", "8e", 0.3128, 0.0269, 0.1404]], "relaxed_in": "r²SCAN", "starting_structure": "a calculated one from the Materials Project"}, "values": {"host_band_gap_eV": 2.09, "stable_charges": [1, -1], "transition_levels": [{"charges": "+1/-1", "above_valence_band_eV": 1.1, "below_conduction_band_eV": 0.99}], "formation_energy_with_fermi_level_at_valence_band_top_eV": {"+1": 0.4, "0": 2.1, "-1": 2.61}, "formation_energy_with_fermi_level_in_mid_gap_eV": 1.44, "growth_for_these_energies": {"favours_the_defect": "most", "chemical_potentials_from_elements_at_0_K_eV": {"F": -4.18, "S": -0.86}, "in_equilibrium_with": ["the phases into which the crystal would decompose, in its place", "elemental Cu", "elemental Ge", "solid Cu₃GeS₄ from Alexandria", "solid BaCu₂GeS₄ from the Materials Project", "solid Ba₂GeS₃F₂ (structure by analogy)"]}}, "ground_state": {"method": "r²SCAN", "program": "our DFT code", "energy_above_hull_meV_per_atom": 24, "magnetic_order": "none"}, "notes_on_the_results": {"notes": ["Charges from +1 to −1 were calculated, in a supercell of 136 atoms whose images lie 12.2 Å apart. There, at one mean-value k-point, away from Γ, VASP relaxed 13 defect structures with PBEsol, and then, with r²SCAN, the best at each charge that the defect held. A relaxation stops, often at its first step in the second functional, once it is predicted to gain under 4 meV more in the first or 8 meV in the second, and that gain is counted. One that runs out of steps may have up to 50 meV left. The size correction (after Kumagai and Oba) uses a static permittivity of 11.2 to 12.6 by axis. Of three sites it is on the one that is lowest at a charge of +1, by 0.46 and 0.72 eV in PBEsol. Its other charges were started only there, and on another site its levels may differ. Of the five sites that S has, only three were calculated.", "Aligned by the mean electrostatic potential, HSE06's valence-band top lies 0.71 eV below r²SCAN's, and its conduction-band bottom 0.16 eV above r²SCAN's, whose gap is 1.22 eV with the supercell's settings. Unless it is said below, a deep level stays put while those edges move, so its depth changes by that edge's shift.", "The level (+1/−1) takes more than one electron at once (negative U), and there the charge 0 lies 0.60 eV higher.", "At a charge of +1, it has 1 Ge at 1.86 Å and 2 Ba at 2.81 to 3.32 Å, where S had 1 Ge at 2.23 Å, 2 Cu at 2.39 Å and 2 Ba at 3.05 to 3.15 Å (of which 2 Cu are now 3.33 to 3.36 Å away), and lies 0.6 Å off the site. At a charge of −1, it has 1 Cu at 2.28 Å and 2 Ba at 2.61 to 2.65 Å, where S had 1 Ge at 2.23 Å, 2 Cu at 2.39 Å and 2 Ba at 3.05 to 3.15 Å (of which 1 Cu is now 3.17 Å away and 1 Ge is now 2.94 Å away), and lies 1.0 Å off the site.", "These energies put the crystal 24 meV per atom above its competing phases of other formulas, which is within the functional's error, so it is taken as level with them, which narrows the chemical potentials' range or fixes them.", "These further numbers aren't settled. At a charge of 0 the search for a trapped electron found one that is bound by 0.57 eV, but only 21% of it lies on its leading atom. The distortion that traps the electron costs 0.71 eV, so that its light would peak at 0.81 eV."], "on_the_method": {"known_error": "Twenty donors' levels were 0.15 eV from measured ones on average, but the seven deeper than 0.1 eV were 0.4 off and the worst 1.4; formation energies were 0.5 eV off for Schottky and Frenkel pairs, nearly all in halides, and a like calculation of neutral oxygen vacancies was 0.8 eV off."}}, "run_times": {"this_property": ["Our DFT code, r²SCAN single point (68 atoms, 8 k-points): 21 s on 16 vCPUs (AMD EPYC).", "Our DFT code, HSE06 single point with band energies (68 atoms, 4 k-points, bands at 3 k-points): 11 min on 32 vCPUs (AMD EPYC).", "Our DFT code, r²SCAN single point with band energies (68 atoms, 20 k-points, bands at 4 k-points): 33 s on 16 vCPUs (AMD EPYC).", "Our DFT code, r²SCAN DFPT Γ-point phonons, permittivity and Born charges with their ground state (68 atoms, 24 k-points, further k-points of its own for the field's response): 22 min on 16 vCPUs (AMD EPYC).", "pydefect, finite-size charge corrections, 15 runs: 2 to 7 s each on 4 vCPUs (Intel Xeon), summing to 41 s.", "Its runs, timed or not, include those on the perfect crystal, and any on an element, but not those behind its hull of competing phases."]}}